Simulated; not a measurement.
{"formula": "CaNiRhO4", "space_group": "C2/c", "property": "plasma frequency and Fermi velocity", "method": {"name": "r²SCAN+U (U = 2.4 eV on Ni)", "program": "The DFT code and BoltzTraP2 26.3.1", "known_error": "In our tests on 28 metals, its plasma frequencies missed the measured ones by 13% in the median and were mostly too high, most of all in the magnets Fe and FeSn, at 1.7 and 2.6 times the measured."}, "notes": ["BoltzTraP2 interpolated the bands from 2746 irreducible k-points. The sums over the Fermi surface are at 300 K, without spin–orbit coupling. The plasma frequency is Drude's, unscreened. All electrons are taken to have one mean free path λ, which isn't calculated. Correlations that make electrons heavier are left out.", "These figures depend on the U, and this method can leave a real Mott insulator metallic.", "These are the figures of the magnetic order that is given, and can change much with that order.", "The remaining notes are on the crystal's structure and ground state.", "r²SCAN+U can choose the wrong magnetic order, or give one to a crystal that really has none.", "With a U, an order of the d orbitals can distort a crystal far more than it really does."], "caution": "Some of these results are doubtful; see the notes after them.", "values": {"plasma_frequency_eV": 0.49, "rms_fermi_velocity_1e5_m_per_s": 0.93, "resistivity_times_mean_free_path_1e-16_ohm_m2": 215, "lowest_plasma_frequency_eV": 0.37, "highest_plasma_frequency_eV": 0.6, "resistivity_times_mean_free_path_along_best_axis_1e-16_ohm_m2": 173, "resistivity_times_mean_free_path_along_worst_axis_1e-16_ohm_m2": 291, "spin_polarisation_of_current_percent": 100}, "structure": {"cell": {"a": 7.203, "b": 9.459, "c": 5.817, "beta": 125.73}, "sites": [["Ca", "4e", 0, 0.3895, 0.25], ["Ni", "4a", 0, 0, 0], ["Rh", "4c", 0.25, 0.25, 0], ["O", "8f", 0.0517, 0.2293, 0.5673], ["O", "8f", 0.2398, 0.0405, 0.929]], "relaxed_in": "r²SCAN+U (U = 2.4 eV on Ni)", "starting_structure": "a calculated one from the Alexandria database"}, "ground_state": {"method": "r²SCAN+U", "program": "dft", "energy_above_hull_meV_per_atom": 81, "magnetic_order": "ferrimagnetic"}, "notes_on_the_results": {"notes": ["The plasma frequency is 0.60 eV along b, 0.47 at 14° from c and 0.37 at 14° from the normal to the bc plane, with a root mean square of 0.49.", "The resistivity times λ is 173 × 10⁻¹⁶ Ω m² along b, 211 at 8° from the normal to the ab plane and 291 at 8° from a, with a harmonic mean of 215.", "The mean plasma frequency is 0.49 eV for the majority spin and 0.00 eV for the minority spin, which add in squares. In these sums the two spins have 0.12 and 0.00 states per eV and atom. With one relaxation time, the current's spin polarisation is 100%, in favour of the majority spin.", "In this method it has few carriers, whose number rests on a slight overlap of the bands, so these figures are only rough.", "The remaining notes are on the crystal's structure and ground state.", "The crystal's relaxation began in space group Imma with 14 atoms in the primitive cell, and didn't keep that symmetry.", "The gap depends on the magnetic order: on the k-points of the final runs in r²SCAN+U, an order with opposed spins at +6.5 meV per Ni has a gap of about 0.3 eV, where the given order has none.", "The crystal comes out as a metal with its U, which suits insulators: a U favours moments, and an order of charges or orbitals that would open a gap can be missed.", "The ground state leaves out spin–orbit coupling, which is strong on Rh, and can change or remove the moments, and with them the order and any gap."]}, "run_times": {"this_property": ["r²SCAN+U single point with band energies, 12 runs (14 atoms, 576 k-points, spin-polarised): from 67 s (bands at 150 k-points) to 2.0 min (bands at 550 k-points) on 16 vCPUs (AMD EPYC), summing to 20 min.", "BoltzTraP2, band interpolation and Boltzmann transport, 4 runs (14 atoms, 7 bands): from 4 s (150 irreducible k-points) to 48 s (2,746 irreducible k-points) on 4 vCPUs (AMD EPYC), summing to 64 s.", "Together these used 5.4 vCPU-hours."]}}